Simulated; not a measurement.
{"formula": "MgP2", "space_group": "Pna2_1", "property": "elastic stiffness", "method": {"name": "r²SCAN, from the stresses under strains of about 1% with the atoms relaxed, at 0 K", "program": "dft", "known_error": "In our tests of r²SCAN on semiconductors and insulators without moments, the bulk modulus was typically 6% from the measured one (167 crystals), and the shear modulus 4%, mostly too high (57)."}, "notes": ["The constants are the independent ones, in Voigt's notation, with x along a and y in the plane of a and b.", "The first three moduli are a polycrystal's, as Hill's means of Reuss's and Voigt's bounds, and they give the sound speeds and the Debye temperature. The hydrostatic bulk modulus is a single crystal's, in the limit of zero pressure. The minimum conductivity is Cahill's estimate of what vibrations alone would carry in the same solid fully disordered, at high temperature, and isn't the crystal's.", "An elastically stable crystal can still have unstable vibrations.", "The remaining notes are on the crystal's structure and ground state.", "The gap in r²SCAN is typically 20 to 30% too narrow, by our tests."], "structure": {"cell": {"a": 9.845, "b": 5.373, "c": 5.243}, "sites": [["Mg", "4a", 0.1481, 0.1017, 0], ["P", "4a", 0.0047, 0.7274, 0.1435], ["P", "4a", 0.122, 0.4465, 0.3429]], "relaxed_in": "r²SCAN", "starting_structure": "a calculated one from the Alexandria database"}, "values": {"bulk_modulus_GPa": 58.7, "shear_modulus_GPa": 24.8, "young_modulus_GPa": 65.2, "poisson_ratio": 0.31, "elastically_stable": true, "elastic_constants_GPa": {"C11": 95.9, "C12": 43.0, "C13": 44.4, "C22": 81.5, "C23": 47.5, "C33": 81.6, "C44": 37.2, "C55": 25.9, "C66": 23.3}, "density_g_per_cm3": 2.07, "hydrostatic_bulk_modulus_GPa": 58.6, "bulk_modulus_bounds_GPa": [58.6, 58.8], "shear_modulus_bounds_GPa": [24.0, 25.6], "universal_anisotropy_index": 0.32, "bulk_over_shear_modulus": 2.37, "young_moduli_along_x_y_z_GPa": [66.3, 49.7, 48.8], "linear_compressibilities_along_x_y_z_per_TPa": [4.87, 6.21, 5.99], "longitudinal_sound_speed_km_per_s": 6.66, "transverse_sound_speed_km_per_s": 3.46, "mean_sound_speed_km_per_s": 3.88, "debye_temperature_K": 405, "minimum_lattice_thermal_conductivity_W_per_m_K": 0.93}, "ground_state": {"method": "r²SCAN", "program": "dft", "energy_above_hull_meV_per_atom": 63, "magnetic_order": "none"}, "run_times": {"this_property": ["r²SCAN relaxation in a fixed cell for the elastic constants, 7 runs (12 atoms, 64 k-points): from 24 s (4 steps) to 82 s (5 steps) on 4 vCPUs, summing to 5.0 min."]}}